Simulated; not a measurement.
{"formula": "LaInTeO6", "space_group": "P-31c", "property": "dielectric response", "method": {"name": "r²SCAN perturbation theory, at 0 K", "program": "dft", "known_error": "In our tests against measurements, in r²SCAN, electronic permittivities of main-group and closed-shell compounds were typically 4% too high (65 crystals), and static ones under 20 were 4% off (85, mostly measured at room temperature)."}, "notes": ["The indices and the reflectance, at normal incidence, hold well below the gap and above the vibrations, and the polarisability is by Clausius and Mossotti's relation. A single permittivity is a mean over directions, and the single index and the reflectance follow from the mean electronic permittivity. The principal indices are listed lowest first, and the birefringence is their spread.", "Tensors have x along a and y in the plane of a and b, and a Born tensor is that of the atom at its site's listed position, with a row for each direction of the field.", "The listed frequencies are harmonic, at Γ and transverse, with each degenerate set given once. Stability away from Γ wasn't calculated.", "The values leave out spin–orbit coupling.", "The remaining notes are on the crystal's structure and ground state.", "The gap in r²SCAN is typically 20 to 30% too narrow, by our tests."], "structure": {"cell": {"a": 5.41, "c": 10.24}, "sites": [["La", "2b", 0, 0, 0], ["In", "2c", "1/3", "2/3", 0.25], ["Te", "2d", "2/3", "1/3", 0.25], ["O", "12i", 0.0322, 0.381, 0.6424]], "relaxed_in": "r²SCAN", "starting_structure": "a calculated one from the Alexandria database"}, "values": {"static_permittivity": 14.1, "electronic_permittivity": 3.68, "ionic_permittivity": 10.4, "refractive_index": 1.92, "principal_refractive_indices": [1.869, 1.944, 1.944], "birefringence": 0.075, "reflectance_below_the_gap": 0.099, "electronic_polarisability_Å3_per_formula_unit": 14.6, "static_permittivity_tensor": [[14.2, 0, 0], [0, 14.2, 0], [0, 0, 13.9]], "electronic_permittivity_tensor": [[3.78, 0, 0], [0, 3.78, 0], [0, 0, 3.49]], "born_charges_e": [{"site": "La", "mean": 4.45, "tensor": [[4.2, -0.22, 0], [0.22, 4.2, 0], [0, 0, 4.95]]}, {"site": "In", "mean": 3.18, "tensor": [[3.6, 0, 0], [0, 3.6, 0], [0, 0, 2.36]]}, {"site": "Te", "mean": 5.11, "tensor": [[5.45, 0, 0], [0, 5.45, 0], [0, 0, 4.44]]}, {"site": "O", "mean": -2.12, "tensor": [[-2.04, -0.17, 0.15], [-0.16, -2.38, -0.8], [0.23, -0.83, -1.96]]}], "infrared_active_frequencies_cm-1": [99, 104, 124, 133, 171, 255, 265, 314, 396, 451, 492, 547, 600, 621], "permittivity_that_each_adds": [0.18, 1.47, 3.22, 0.88, 0.09, 1.18, 0.23, 0.2, 0.83, 0.63, 0.98, 0.03, 0.25, 0.24], "other_optical_frequencies_cm-1": [82, 105, 125, 175, 200, 267, 296, 306, 323, 337, 407, 500, 514, 561, 564, 565, 631, 697, 700, 709], "highest_polar_longitudinal_frequency_cm-1": 708}, "ground_state": {"method": "r²SCAN", "program": "dft", "energy_above_hull_meV_per_atom": 11, "magnetic_order": "none"}, "notes_on_the_results": {"notes": ["Of the 10.4 that the ions add to the mean permittivity, 3.22 comes from the vibration at 124 cm⁻¹ (kinetic energy 69% La and 13% O), 1.47 from that at 104 cm⁻¹ (36% O, 27% Te, 19% In and 18% La) and 1.18 from that at 255 cm⁻¹ (47% In, 41% O and 11% Te). The lowest vibration that adds 0.1 or more is at 99 cm⁻¹ (98% La), and adds 0.18. The polar vibrations' mean frequency, weighted by what each adds and taken over inverse squares, is 152 cm⁻¹.", "The lowest optical vibration's kinetic energy is 38% In, 35% Te and 27% O, and the highest one's 84% O and 14% Te.", "The structure's symmetry forbids piezoelectricity."]}, "run_times": {"this_property": ["r²SCAN DFPT Γ-point phonons, permittivity and Born charges with their ground state (18 atoms, 48 k-points, further k-points of its own for the field's response): 29 s on 16 vCPUs (AMD EPYC)."]}}